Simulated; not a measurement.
{"formula": "Ni2CoO2(BO3)", "space_group": "Pbam", "property": "effective masses", "method": {"name": "r²SCAN+U without spin–orbit coupling or phonons, as the bare bands' conductivity masses, averaged over each edge's carriers at 300 K", "program": "The DFT code and BoltzTraP2 26.3.1", "known_error": "We have no test on magnets, whose masses depend strongly on the functional and the U."}, "notes": ["A carrier's mass is the harmonic mean over directions.", "The distance to the next band is the least at one k-point, among the states within 0.1 eV of the edge.", "A density-of-states mass is that of one band with both spins which would hold as many carriers.", "The moments are held in their order, which a real crystal may have lost at 300 K. Another order, even of nearly the same energy, can halve or double a heavy mass.", "These masses can depend strongly on the U, and with the same U two codes differed by a quarter in one of our tests. Real carriers in such a crystal may hop as small polarons, which are left out.", "The remaining notes are on the crystal's structure and ground state.", "In our tests on oxides of divalent Mn or Ni, the gap in r²SCAN with a U was mostly too narrow, by up to 1.8 eV.", "r²SCAN+U can choose the wrong magnetic order, or give one to a crystal that really has none."], "values": {"electron_mass_mₑ": 2.0, "electron_masses_by_direction_mₑ": {"along b": 0.9, "along a": 5.2, "along c": 5.4}, "electron_density_of_states_mass_mₑ": 1.7, "effective_density_of_conduction_states_at_300_K_per_cm3": 5.6e+19, "conduction_bottom_at": "Γ", "distance_to_the_next_conduction_band_of_its_spin_eV": 0.02, "distance_to_the_conduction_bottom_of_the_other_spin_eV": 0.15, "hole_mass_mₑ": 1.9, "hole_masses_by_direction_mₑ": {"along b": 1.1, "along a": 2.8, "along c": 3.2}, "hole_density_of_states_mass_mₑ": 1.2, "effective_density_of_valence_states_at_300_K_per_cm3": 3.4e+19, "valence_top_at": "Γ", "distance_to_the_next_valence_band_of_its_spin_eV": 0.05, "distance_to_the_valence_top_of_the_other_spin_eV": 0.43}, "structure": {"cell": {"a": 9.183, "b": 11.96, "c": 2.932}, "sites": [["Ni", "2a", 0, 0, 0], ["Ni", "2d", 0, 0.5, 0.5], ["Ni", "4g", 0.0031, 0.2795, 0], ["Co", "4h", 0.2412, 0.8876, 0.5], ["B", "4h", 0.233, 0.1391, 0.5], ["O", "4g", 0.1136, 0.8573, 0], ["O", "4g", 0.1239, 0.4212, 0], ["O", "4h", 0.1185, 0.6404, 0.5], ["O", "4h", 0.1552, 0.0397, 0.5], ["O", "4h", 0.1586, 0.2392, 0.5]], "relaxed_in": "r²SCAN+U (U = 2.4 eV on Ni and 2.3 eV on Co)", "starting_structure": "a guess, made by putting other elements into another crystal's structure, and relaxing or resizing it with learned potentials"}, "ground_state": {"method": "r²SCAN+U", "program": "dft", "energy_above_hull_meV_per_atom": 0, "magnetic_order": "ferrimagnetic"}, "run_times": {"this_property": ["r²SCAN+U single point with band energies, 9 runs (36 atoms, 120 k-points, spin-polarised): from 44 s (bands at 40 k-points) to 2.4 min (bands at 227 k-points) on 16 vCPUs (AMD EPYC), summing to 13 min.", "BoltzTraP2, band interpolation and Boltzmann transport (36 atoms, 16 bands, 527 irreducible k-points): 26 s on 4 vCPUs (AMD EPYC).", "Together these used 3.6 vCPU-hours."]}}